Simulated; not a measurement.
{"formula": "Cs4SnBr6", "space_group": "R-3c", "property": "orbital make-up of the electronic states", "method": {"name": "r²SCAN+rVV10, with Löwdin's projections of the states", "program": "our DFT code", "known_error": "In our tests on 61 crystals, our DFT code and VASP agreed within 0.05 eV on a centre and 1 point on a share nine times in ten, but another choice of orbitals often changes a share by 10 to 60% of itself, and typically moves a centre by 0.1 eV, or by 0.3 for an early metal's d and 0.7 for a metal's p."}, "notes": ["Our DFT code projects the states on free atoms' orbitals, made orthogonal by Löwdin's method, and our own script averages over energy, so counts and shares are approximate.", "A shell's centre is the mean energy of the middle 80% of its filled states, over all its element's atoms, and its marks are the means around their 10% and 90% points. Its count includes its share of the bonds, so a formally empty shell has one too.", "Energies are from the valence-band top, and states are counted down to −17 eV. A shell may have gaps between its marks, so its centre is a mean and needn't be a level. Weight in a distant band can pull a mark far out, and the centre too.", "The shares of the highest filled and the lowest empty state are means over any states that are degenerate with them. Those within 0.3 eV can differ, since a flatter band nearby can outweigh that state.", "The rest of the states lies in shells that aren't named, such as most elements' outer s, or in no orbital, as between the atoms. Most metals' empty p shells aren't projected on, so their neighbours' counts and shares take in part of that weight.", "The empty d shell of Cs isn't projected on, so the other atoms' shares take in part of that weight.", "These states are calculated without spin–orbit coupling, which would split Br 4p, Cs 5p and Sn 5p.", "The remaining notes are on the crystal's structure and ground state.", "The gap of a halide in r²SCAN+rVV10 is typically 25 to 35% too narrow, by our tests."], "structure": {"cell": {"a": 13.548, "c": 17.217}, "sites": [["Cs", "6a", 0, 0, 0.25], ["Cs", "18e", 0.3761, 0, 0.25], ["Sn", "6b", 0, 0, 0], ["Br", "36f", 0.0288, 0.193, 0.3992]], "relaxed_in": "r²SCAN+rVV10", "starting_structure": "a calculated one from the Materials Cloud three-dimensional crystals database, as copied in the data set Massive Atomic Diversity"}, "values": {"filled_shells": {"Cs 5p": {"electrons_per_atom": 6.0, "centre_eV": -7.53, "lower_mark_eV": -7.7, "upper_mark_eV": -7.4}, "Sn 5s": {"electrons_per_atom": 1.9, "centre_eV": -4.82, "lower_mark_eV": -6.6, "upper_mark_eV": -0.1}, "Sn 5p": {"electrons_per_atom": 1.5, "centre_eV": null, "lower_mark_eV": null, "upper_mark_eV": -2.6}, "Br 4p": {"electrons_per_atom": 5.6, "centre_eV": -1.83, "lower_mark_eV": -3.0, "upper_mark_eV": -1.2}}, "shares_within_0.3_eV_of_the_valence_band_top_percent": {"Br 4p": 70, "Sn 5s": 27, "the rest": 4}, "shares_within_0.3_eV_of_the_conduction_band_bottom_percent": {"Sn 5p": 61, "Br 4p": 16, "the rest": 23}, "shares_of_the_highest_filled_state_percent": {"Br 4p": 70, "Sn 5s": 28, "the rest": 2}, "shares_of_the_lowest_empty_state_percent": {"Sn 5p": 61, "Br 4p": 14, "the rest": 26}}, "ground_state": {"method": "r²SCAN+rVV10", "program": "our DFT code", "energy_above_hull_meV_per_atom": 0, "magnetic_order": "none"}, "notes_on_the_results": {"notes": ["Part of Sn 5p lies far down, among the s bands, which pull its lower mark down to −13.6 eV, and can pull its centre too, which comes out at −3.89 eV, so neither is given as a value.", "The highest energy at which Cs 5p holds most of the states is −7.40 eV, and the next band begins 1.15 eV above that."]}, "run_times": {"this_property": ["Our DFT code, r²SCAN+rVV10 single point with density of states (22 atoms, 3×3×3 k-mesh, 6×6×6 k-mesh for the density of states): 39 s on 16 vCPUs (AMD EPYC)."]}}